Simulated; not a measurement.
{"formula": "Eu3Pd4P4", "space_group": "Pmmm", "property": "relaxed structure and formation energy", "method": {"name": "r²SCAN", "program": "dft", "known_error": "On compounds other than oxides and halides in our tests, it missed measured formation enthalpies by 0.06 eV per atom and volumes by 1.6% on average. Its competing phases and elements may have used any of our builds. Put on one zero, their energies agreed within 0.13 meV per atom in nine of ten, but about one magnetic run in fifty ended in another state."}, "notes": ["A learned potential took the relaxation's first steps, and DFT finished it. No distortion of lower symmetry was looked for, except any that an order of spins or orbitals brings, so the crystal may be unstable against one.", "The hull is built from a list of measured and predicted phases of these elements, in the same method. Most of those were relaxed by a learned potential and then loosely by DFT, which in a few left the potential's cell as it was.", "In our tests the cohesive energies of 22 transition metals missed by 0.4 eV per atom on average, and a compound carries its elements' errors in proportion.", "The states at the Fermi level are averaged over about 0.1 eV.", "A label such as Eu1 counts that element's sites, in the structure's order.", "Our list of phases has no other structure of this formula, so none was compared.", "r²SCAN puts Eu's filled 4f levels too high, which narrows the gap of a compound of divalent Eu or closes it, and its volume can be 5% too small. It also binds trivalent Eu too weakly, by about 0.6 eV for each Eu atom beyond its usual error, in our test against measurement.", "r²SCAN can choose the wrong magnetic order in a metal."], "caution": "Some of these results are doubtful; see the notes after them.", "structure": {"cell": {"a": 4.116, "b": 4.144, "c": 12.233}, "sites": [["Eu", "1a", 0, 0, 0], ["Eu", "2r", 0, 0.5, 0.2955], ["Pd", "1c", 0, 0, 0.5], ["Pd", "1h", 0.5, 0.5, 0.5], ["Pd", "2s", 0.5, 0, 0.1892], ["P", "2s", 0.5, 0, 0.3837], ["P", "2t", 0.5, 0.5, 0.0937]], "relaxed_in": "r²SCAN", "before_relaxation": {"source": "a guess, made by putting other elements into another crystal's structure, and relaxing or resizing it with learned potentials", "space_group": "Pmmm", "cell": {"a": 4.1, "b": 4.129, "c": 12.35}, "sites": [["Eu", "1a", 0, 0, 0], ["Eu", "2r", 0, 0.5, 0.2953], ["Pd", "1c", 0, 0, 0.5], ["Pd", "1h", 0.5, 0.5, 0.5], ["Pd", "2s", 0.5, 0, 0.19], ["P", "2s", 0.5, 0, 0.3842], ["P", "2t", 0.5, 0.5, 0.0934]]}}, "values": {"formation_energy_eV_per_atom": -1.12, "energy_above_hull_meV_per_atom": 0, "cohesive_energy_eV_per_atom": 4.44, "band_gap_eV": 0.0, "states_at_fermi_level_per_eV_per_atom": 0.74, "unenhanced_sommerfeld_coefficient_mJ_per_K2_per_mol_of_atoms": 1.75, "density_g_per_cm3": 8.0, "volume_Å3_per_atom": 18.97, "magnetic_order": "ferromagnetic", "kind_of_order_is_decided_in_this_method": false, "net_moment_μB_per_formula_unit": 20.35, "dimensions_of_bonding": 3, "is_polar": false, "nearest_neighbours_Å": {"P–P": 2.29, "Pd–P": 2.38, "Eu–Pd": 3.1, "Eu–P": 3.11}, "neighbours": {"Eu1": "4 Pd at 3.10 Å and 8 P at 3.14 Å", "Eu2": "6 P (4 at 3.11 and 2 at 3.21 Å) and 8 Pd (4 at 3.20, 2 at 3.24 and 2 at 3.25 Å) [EuP₆ trigonal prism]", "Pd1 and Pd2": "4 P at 2.50 to 2.51 Å, 4 Pd at 2.92 Å and 4 Eu at 3.24 to 3.25 Å", "Pd3": "3 P at 2.38 Å and 6 Eu (2 at 3.10 and 4 at 3.20 Å) [PdP₃ trigonal plane]", "P1": "5 Pd (1 at 2.38, 2 at 2.50 and 2 at 2.51 Å) and 4 Eu at 3.11 Å", "P2": "1 P at 2.29 Å, 2 Pd at 2.38 Å and 6 Eu (4 at 3.14 and 2 at 3.21 Å)"}, "lowest_mixture_of_other_formulas": [{"formula": "Eu4Pd5P5", "space_group": "Cmcm", "share_of_atoms": 0.636, "formation_energy_eV_per_atom": -1.14, "structure_is_by_analogy": true}, {"formula": "Eu2Pd3P3", "space_group": "Immm", "share_of_atoms": 0.364, "formation_energy_eV_per_atom": -1.078, "structure_is_by_analogy": true}], "energy_above_that_mixture_meV_per_atom": -3}, "notes_on_the_results": {"notes": ["Through its 8 P, Eu1 shares faces with 4 Eu, edges with 8 Eu and 4 Pd, and corners with 8 Eu and 8 Pd. Through its 6 P, Eu2 shares faces with 2 Eu, edges with 4 Eu and 8 Pd, and corners with 8 Eu (Eu–P–Eu 134 to 139°) and 8 Pd. Through their 4 P, Pd1 and Pd2 each share edges with 4 Eu and 6 Pd, and corners with 8 Eu and 4 Pd (Pd–P–Pd 124 to 125°). Through its 3 P, Pd3 shares edges with 6 Eu, and corners with 4 Eu and 6 Pd (Pd–P–Pd 121 to 125°).", "The formation energy is relative to distorted bcc Eu (antiferromagnetic in r²SCAN), fcc Pd (ferromagnetic in r²SCAN, unlike the real metal; the moments lower that metal by about 10 meV per Pd atom) and black P (measured enthalpies usually start from red P or else from white P, which lies higher).", "The relaxed crystal is itself among the listed phases, one built by analogy with a form of Eu₃Pd₄As₄.", "The magnetic order is undecided, since the lowest states are too close to rank with confidence."]}, "run_times": {"relaxation_and_ground_state": ["The learned potential PET-OMat, first guess at the structure, which DFT may not use (11 atoms): 9 s on 4 vCPUs (AMD EPYC).", "r²SCAN single point, 5 runs (11 atoms, spin-polarised): from 10 s (50 k-points) to 19 s (144 k-points, light settings) on 4 vCPUs (AMD EPYC), summing to 82 s.", "r²SCAN single point, 19 runs (spin-polarised): from 8 s (22 atoms, 72 k-points, light settings) to 82 s (44 atoms, 96 k-points) on 16 vCPUs, summing to 5.8 min.", "r²SCAN relaxation, 3 runs (spin-polarised): from 15 s (11 atoms, 196 k-points, 5 steps) to 4.4 min (44 atoms, 96 k-points, 4 steps) on 16 vCPUs (Intel Xeon), summing to 6.1 min.", "r²SCAN single point with band energies (11 atoms, 384 k-points, bands at 207 k-points, spin-polarised): 44 s on 16 vCPUs (Intel Xeon).", "Together these used 3.5 vCPU-hours."]}}